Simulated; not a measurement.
{"film": "CuAl2", "face": "θ-CuAl₂(001)", "precursor": "Cu(hfac)(vtms)", "co_reactants": ["Al(CH3)3"], "abbreviations": {"vtms": "vinyltrimethylsilane, SiC5H12", "Hhfac": "hexafluoroacetylacetone (enol), C5H2O2F6", "hfac": "hexafluoroacetylacetonate, C5HO2F6"}, "about": "A calculated cycle of thermal atomic layer deposition (ALD), in growth on one face of the film itself, so it says nothing of nucleation on another material. Its values are calculated, and use a measurement only where they say so. The precursor and the process may never have been tried, and volatility wasn't calculated. * marks an adsorbed species, (g) a gas and (s) a solid. Formulas show which atoms are joined, and no multiple bonds.", "caveat": "In rev-vdW-DF2's tests of this slab with Cl, CO and an adatom, a finer k-mesh than the energies' moved an energy of adsorption by up to 0.07 eV (5.8%), a wider cell (where the site was the same) by 0.02 eV (1.8%), and more held layers by 0.10 eV (8.0%), where the percentages are of those energies' mean size. The film is taken to be this form of the crystal, though it may grow in another, or be amorphous.", "series": ["Thermal ALD on θ-CuAl₂(001) with Al(CH3)3, in which the metal's precursor changes", "Thermal ALD on θ-CuAl₂(001) from Cu(hfac)(vtms), in which the co-reactant changes", "Thermal ALD from Cu(hfac)(vtms) and Al(CH3)3, in which the film or its face changes"], "conditions": "Cu(hfac)(vtms) at 10 Pa for 2 s, then Al(CH3)3 at 100 Pa for 10 s, each followed by 5 s in vacuum. Single Al(CH3)3 units are in equilibrium with larger molecules, which are taken to land as such units with no barrier.", "method": {"slab": "The slab was cut from the crystal at rev-vdW-DF2's lattice (a = 6.044, c = 4.870 Å), and is 7.1 Å thick, with its lowest 55% of atoms held and Al outermost. In rev-vdW-DF2 it had the lowest surface energy of 29 endings of 9 low-index faces that aren't polar, each in its smallest cell, at chemical potentials midway between those of the film's equilibria with its two neighbouring solids.", "dft": "Plane-wave PAW DFT in our DFT code. Each adsorbed fragment and each step was calculated alone on a slab about 11 to 14 Å wide. Learned potentials proposed poses and paths, and rev-vdW-DF2 gave the structures and the adsorbates' harmonic vibrations. r²SCAN+rVV10, optB88-vdW and RPBE are single points on those. optB88-vdW is close kin to rev-vdW-DF2, so their agreement shows little. RPBE has no dispersion, and can leave a molecule unbound on those structures, which acts as a false barrier to its landing, so its kinetics means little for bulky precursors.", "network": "The steps were listed by rule: the loss of each ligand, the scissions of small fragments, chosen transfers of H and of ligands, and the ways to volatile products. A step outside that list may be faster. A metal complex or silane that any of our cycles doses is taken only in the pose in which it lands, even where a step makes it on the face. Some have a form that is lower by 0.2 to about 2 eV, so such a step can be far too slow. A larger ligand breaks down only by the one or two routes that a rough search with the learned potential PET-MAD found easiest, and takes H in one order. That choice matters: for one Ru precursor, adding other cycles' carbon fragments cut the growth 7 to 600 times, and the precursor's own deposition thousands of times. The co-reactant by itself runs on all this cycle's steps, which depend on the precursor's ligands, so its own deposit, and whether growth counts as self-limited, can differ greatly between cycles on one face.", "rates": "Harmonic transition-state theory, on the adsorbates' own modes less a saddle's lowest, with those under 50 cm⁻¹ raised to that, and ideal gases with their full entropy. There's no tunnelling, and equivalent paths count once. Diffusion and a molecule's landing in its adsorbed state are assumed to have no barrier. An atom joins or leaves a solid, with no barrier, as a bare adatom. On a flat face a lone one usually lies well above the solid, so the last ligand may leave more easily at a real step or island. A metal atom can also do so with one of the face's O, as at a kink, and in a further run with one halogen. Either can give etching, which may or may not be real. Where DFT's layers of a compound film's own elements, or of Al or Zn, gather into islands, atoms also pass straight between those and the solids, which can speed etching as well as growth, though a step's values are a lone adatom's. Other atoms first have to leave theirs.", "simulation": "Our own mean-field rate equations, with 15 sites a nm² and nothing fitted to measurements, ran from the clean face for up to 100 cycles. Residues can go on building up for thousands, so even a growth that isn't marked as still changing may later fall, or stop. By-products never return, one with a metal, Si or B but no C or H leaves no faster than its vapour pressure in that functional allows (where it isn't also a reactant, and the calculated solids and 100 Pa of O2 can make it up; RPBE's is often many powers of ten above the others', and can give false etching), and the face keeps its structure. In a cycle, residues stay on top and block the face, and a solid that their chemical potentials favour is only noted. The precursor was also run by itself, on the steps that all its cycles on this face share, and once more with its metal's carbides, nitrides, oxides and phosphides free to grow and one atomic layer of the film within reach. Any carbon of its own can also become graphite, with no barrier, in a third such run, and in no other. In those three its own O, and its N except on a nitride, are crowded as its other fragments are. No other solid has a surface of its own, so the model can miss the growth of an oxide that ends a real window. The cycles ended sooner only where they repeated exactly, or were very slow to integrate. Any others are marked as still changing if their deposit varied by over 5% plus 0.005 atoms a nm² in the last 30, unless they swing. A swing's mean can depend on the time steps. The metal and each calculated compound of the film's two elements can grow, with no barrier to nucleation or to mixing, though a bare metal atom reaches a compound only through its pure solid, and one atomic layer of the earlier film can react in each cycle, or in the whole of a reactant's run by itself. Many windows rest on that depth. Bare foreign adatoms that are under 1e-20 a site name no solid, unless the face also holds islands of them, or bare carbon chains.", "crowding": "A fragment's binding weakens as in DFT's layers of it, or of one with the same two or more atoms other than H, and steeply beyond the densest, which a small cell can make too sharp for a large ligand. Any other, and NH3, is raised by the layer's spreading pressure times its van der Waals footprint, and if it's volatile by at most its binding. Any attraction in DFT's layers is left out, unless single atoms gather into islands. A gas with a calculated vapour pressure counts as volatile above 1e-4 Pa, a sharp switch that can itself start or stop the growth. Only this cycle's own layers lend their curves, so another cycle on this face may crowd the same fragment differently. A molecule that may lie on top of the layer takes almost no room, so one that evaporates slowly can pile up past a layer. A metal complex's saddle is raised as its reactants are, and any other by the mean of its two sides. There are no hydrogen bonds between unlike species, so NH3 and H2O are hindered too much. In 5678 of our rev-vdW-DF2 calculations of a fragment or a saddle in a layer of another, made after this rule was chosen, the mean rise was 0.52 eV, and 0.80 eV by this rule, whose mean error was 0.50 eV (77% of the rises' mean size). 40% of those layers were of O, CO, Cl or F, and 75% on pure metals. A full layer can jam, since a step's products need their whole size in it, which can give a false lack of growth. Growth can be very sensitive to those sizes: making one residue 7% smaller cut one cycle's a hundredfold, and giving fragments that differ only in H their own sizes, in place of one, moved some onsets by over 200 K, in several functionals alike. The model also assumes that H crowds only H, that bare metal atoms crowd only each other, that a co-reactant's own O, N, halogen, Si, B, Al or Zn species crowd only each other (but for O beside a halide or oxide precursor), and that all the rest crowd each other. In DFT's layers those groups do crowd each other. The assumption stands in for a real layer's defects and for reactions on top of it, so the groups' amounts can add up to more than a real face holds. One further run has a single group. Where a layer was calculated in two cells, and its lone fragment binds more strongly in the wider one than in the narrower, that gain is left out, as is any smaller repulsion."}, "checks_against_measurements": ["This model missed our pass mark against published processes (70% of each outcome right, and temperatures within 50 K, better than guessing their median and 75% in order). So did an earlier version, whose cases guided its changes. It ran at its own doses, on flat faces, and is fitted to no case, but wasn't built blind to any. Growth counted, self-limited or not, at any temperature that the paper tried, unless one foreign solid stayed favoured. The figures are rev-vdW-DF2's. Its new cases are too few for a pass. Of 6 processes that grew the metal, it grew it in 3, but all of those are just old cases with one more dose. In 6 that grew an oxide or a nitride, it grew no metal, but nothing else either. For 7 precursors, its temperatures of decomposition were a mean 219 K from the published ones (42% of the absolute temperature; +162 K with its sign), or 120 K (23%; +40 K) if their carbon can become graphite, against 85 K for guessing their median. Many of the published ones are only upper bounds, and one is disputed. On the old cases, which are no test of the changes, it grew the metal in 19 of the 24 that did (RPBE in 4, and rev-vdW-DF2 in 2 if every adsorbate crowds every other), and wrongly in 3 of the 11 that didn't. It was off by 78 K (16%; +58 K) in 18 lowest reported temperatures of growth, against 47 K for guessing, and by 267 K (50%; +255 K) in 8 of decomposition, or 126 K (24%; +37 K) with graphite, against 86 K. Temperatures outside 50 to 650 °C count as those ends, and without graphite 9 of the 15 precursors didn't decompose below 650 °C. Most of the processes that grew the metal burn the ligands of Ru, Rh or Ir, and none confirms the model's growth from a chloride, or of a silicide or an aluminide.", "Against the tabulated enthalpies of 26 whole reactions of 12 precursors (halides, carbonyls and RuO₄), for each molecule of precursor, the mean absolute error was 1.57 eV (47% of the mean size) in rev-vdW-DF2, 1.59 (47%) in r²SCAN+rVV10, 1.94 (57%) in optB88-vdW and 1.76 (52%) in RPBE. Every one was too far uphill in every method, so the methods' spread doesn't show this error. VASP repeated three of them in all but RPBE, and was a further 0.05 to 0.36 eV uphill (2% to 13% of the error). In rev-vdW-DF2, 93 differences between them of over 0.3 eV (5.1 on average) were 15% off, and 95% had the right sign. So rev-vdW-DF2 missed our pass mark (0.5 eV and 15%). For 3 that burn two precursors' ligands, the mean absolute error was 5.53 eV (8.9% of the mean size) in rev-vdW-DF2, 4.46 (7.1%) in r²SCAN+rVV10, 5.67 (9.1%) in optB88-vdW and 4.88 (7.8%) in RPBE. So rev-vdW-DF2 missed our pass mark (the same).", "Against 15 barriers of small molecules on Ru, Rh, Ir and NiAl, derived from measurements (three are those of functionals that match molecular beams, one of them RPBE), the mean absolute error was 0.41 eV (46% of the mean size) in rev-vdW-DF2, 0.50 (55%) in r²SCAN+rVV10, 0.35 (39%) in optB88-vdW and 0.16 (18%) in RPBE. On average rev-vdW-DF2 put the 7 from the gas 0.56 eV (77%) too low, the 5 splittings on the surface 0.29 eV (31%) too low and the 3 recombinations 0.28 eV (22%) too high. In rev-vdW-DF2, 29 differences between them of over 0.2 eV (0.87 on average) were 58% off, and 86% had the right sign. So rev-vdW-DF2 missed our pass mark (0.2 eV and 25%, with differences under 50% off and 85% right in sign). RPBE met it. Trends between faces are barely tested. No measured case had a halogen, a precursor or a large ligand, or was on Mo or a silicide.", "Against 9 binding energies of H, O and small molecules on Ru, Rh and Ir, derived from measurements, the mean absolute error was 0.33 eV (29% of the mean size) in rev-vdW-DF2, 0.49 (43%) in r²SCAN+rVV10, 0.33 (29%) in optB88-vdW and 0.29 (25%) in RPBE. In rev-vdW-DF2, all of them were too strong. RPBE's error is mostly that of NH₃ and two alkanes, which it binds too weakly or not at all. In rev-vdW-DF2, 7 differences between them of over 0.2 eV (0.61 on average) were 25% off, and 100% had the right sign. So rev-vdW-DF2 missed our pass mark (0.2 eV and 25%, with differences under 50% off and 85% right in sign). Trends between faces are barely tested. No measured case had a halogen, a precursor or a large ligand, or was on Mo or a compound."], "this_network": {"fragments": 88, "steps": {"with a saddle": 116, "with an estimated top": 3, "dropped, since a fragment of theirs falls apart by itself": 2}, "layers": 17}, "how_steps_are_given": "Each functional's list is the reaction energy and the barrier (electronic, in eV), and log10 of the rate constant per second at 200, 300 and 400 °C. All are for the bare face, and count from reactants that lie apart, so crowding changes them. A rate is the constant times each reactant's coverage, and a landing's is for one site at its dose's pressure. The bonds and the prefactor are rev-vdW-DF2's, and the prefactor goes with the electronic barrier at 300 °C. The lists of fastest steps rank only scissions, chosen transfers and desorption, and not additions or most other reverse steps, which may be faster.", "cycle": {"simulation": "rev-vdW-DF2's at 400 °C", "outcome": "the cycles deposit an excess of the co-reactant's metal, with solid C favoured; the co-reactant by itself, from the clean face, goes on depositing its own metal", "route": "A closed route for one unit of film, which doesn't run at any useful rate. It's pieced together from the commonest steps in any of that simulation's cycles, with a preference for taking up a co-reactant and for ordinary by-products.", "net": {"reaction": "Cu(hfac)(vtms)(g) + 3 Al(CH3)3(g) → CuAl2(s) + Al(hfac)(CH3)2(g) + vtms(g) + 7/8 CH3CCH(g) + 35/8 CH4(g)", "electronic energy, and free energy at 200, 300 and 400 °C with each gas at 1 bar, in eV": {"rev-vdW-DF2": [-2.91, -4.29, -4.58, -4.86], "r²SCAN+rVV10": [-2.96, -4.34, -4.62, -4.9], "optB88-vdW": [-2.6, -3.98, -4.27, -4.54], "RPBE": [-2.83, -4.21, -4.5, -4.77]}, "agreement": "The functionals agree on the sign at 300 °C, where they differ by up to 0.35 eV, or 8% of its mean size.", "by_other_methods": {"about": "Enthalpy at 298 K, partly from measurement. The gases and the solid's free atoms are in each method, in Gaussians, with rev-vdW-DF2's vibrations. The atoms condense by their elements' measured enthalpies of sublimation (CRC Handbook, 2000), and a compound forms from its elements in rev-vdW-DF2. It has no spin–orbit coupling, whose lowering of a heavy atom would put deposition further downhill. No rate or simulation uses it. Against the tabulated enthalpies of 12 reductions of gaseous halides and oxides by H₂, the mean absolute error was 0.46 eV (20% of the mean size) in ωB97M-V, 0.55 (23%) in ωB97M(2) and 0.35 (15%) in CCSD(T). So ωB97M-V missed our pass mark (0.5 eV and 15%). On the 26 reactions by which the slabs' methods were checked, the mean absolute error was 0.72 eV (21% of the mean size) in ωB97M-V, 0.85 (25%) in ωB97M(2) and 0.32 (9.4%) in CCSD(T). On the 3 that burn ligands, the mean absolute error was 1.68 eV (2.7% of the mean size) in ωB97M-V, 1.68 (2.7%) in ωB97M(2) and 0.32 (2.1%) in CCSD(T) (on the 1 that gave a value). No scored case had Rh or Ir.", "enthalpy_at_25_°C_eV": {"CCSD(T)": -2.5, "ωB97M-V": -2.58, "ωB97M(2)": -2.36}}}, "doses": [{"dose": "Cu(hfac)(vtms)", "sum": "Al(s) + Cu(hfac)(vtms)(g) + 2 Al* → CuAl2(s) + Al(hfac)* + vtms(g)", "steps": [{"step": "Cu(hfac)(vtms)(g) → Cu(hfac)(vtms)*", "rev-vdW-DF2": [-3.35, 0.0, 3.6, 3.6, 3.5], "r²SCAN+rVV10": [-3.55, 0.0, 3.6, 3.6, 3.5], "optB88-vdW": [-3.68, 0.0, 3.6, 3.6, 3.5], "RPBE": [-1.24, 0.0, 3.6, 3.6, 3.5]}, {"step": "Cu(hfac)(vtms)* → Cu(vtms)* + hfac*, with no saddle by assumption", "note": "Many starts of Cu(hfac)(vtms)* fell apart as they relaxed on the learned potential PET-MAD, so the simulation lets it split and rejoin with no saddle, beside any path that has one. DFT didn't test that.", "reaction_energy_eV": {"rev-vdW-DF2": -1.07, "r²SCAN+rVV10": -1.0, "optB88-vdW": -1.06, "RPBE": -1.0}}, {"step": "Cu(vtms)* → Cu* + vtms*", "rev-vdW-DF2": [-0.2, 0.31, 8.6, 9.1, 9.5], "r²SCAN+rVV10": [-0.37, 0.39, 7.8, 8.5, 8.9], "optB88-vdW": [-0.3, 0.18, 10.0, 10.3, 10.5], "RPBE": [-0.02, 0.56, 6.0, 6.9, 7.6], "bonds_at_the_saddle": "Cu–C 2.76 Å", "log10_prefactor": 11.9}, {"step": "vtms* → vtms(g)", "rev-vdW-DF2": [1.48, 1.48, 2.8, 5.5, 7.3], "r²SCAN+rVV10": [1.71, 1.71, 0.4, 3.5, 5.6], "optB88-vdW": [1.58, 1.58, 1.7, 4.6, 6.5], "RPBE": [0.54, 0.54, 12.9, 13.1, 13.1], "log10_prefactor": 18.5}, {"step": "Al(s) → Al*", "reaction_energy_eV": {"rev-vdW-DF2": 0.06, "r²SCAN+rVV10": 0.16, "optB88-vdW": 0.0, "RPBE": 0.04}}, {"step": "Al* + hfac* → Al(hfac)*", "rev-vdW-DF2": [0.67, 0.75, 4.9, 6.4, 7.5], "r²SCAN+rVV10": [0.45, 0.75, 4.9, 6.4, 7.5], "optB88-vdW": [0.78, 0.83, 4.1, 5.7, 6.9], "RPBE": [0.7, 0.77, 4.8, 6.3, 7.3], "bonds_at_the_saddle": "Al–O 2.70 Å", "log10_prefactor": 13.0}, {"step": "Cu* → Cu(s)", "reaction_energy_eV": {"rev-vdW-DF2": -0.4, "r²SCAN+rVV10": -0.4, "optB88-vdW": -0.36, "RPBE": -0.32}}, {"step": "2/3 Cu(s) + Al* → 1/3 Cu2Al3(s)", "times": "3/2", "reaction_energy_eV": {"rev-vdW-DF2": -0.34, "r²SCAN+rVV10": -0.48, "optB88-vdW": -0.31, "RPBE": -0.3}}, {"step": "Cu2Al3(s) + Al* → 2 CuAl2(s)", "times": "1/2", "reaction_energy_eV": {"rev-vdW-DF2": -0.22, "r²SCAN+rVV10": -0.17, "optB88-vdW": -0.11, "RPBE": -0.2}}]}, {"dose": "Al(CH3)3", "sum": "Al(hfac)* + 3 Al(CH3)3(g) → Al(s) + Al(hfac)(CH3)2(g) + 2 Al* + 7/8 CH3CCH(g) + 35/8 CH4(g)", "steps": [{"step": "Al(CH3)3(g) → Al(CH3)3*", "times": "3", "rev-vdW-DF2": [-0.98, 0.0, 5.0, 4.9, 4.9], "r²SCAN+rVV10": [-1.14, 0.0, 5.0, 4.9, 4.9], "optB88-vdW": [-1.03, 0.0, 5.0, 4.9, 4.9], "RPBE": [-0.21, 0.0, 2.3, 2.1, 2.0]}, {"step": "Al(CH3)3* → Al(CH3)2* + CH3*", "times": "3", "rev-vdW-DF2": [-0.06, 0.16, 9.7, 10.0, 10.2], "r²SCAN+rVV10": [-0.05, 0.1, 10.4, 10.6, 10.7], "optB88-vdW": [-0.02, 0.23, 9.0, 9.4, 9.7], "RPBE": [-0.09, 0.29, 8.4, 8.9, 9.3], "bonds_at_the_saddle": "Al–C 2.66 Å", "log10_prefactor": 11.5}, {"step": "Al(CH3)2* → Al(CH3)* + CH3*", "times": "3", "rev-vdW-DF2": [-0.16, 0.08, 12.0, 12.1, 12.2], "r²SCAN+rVV10": [-0.07, 0.15, 11.3, 11.6, 11.8], "optB88-vdW": [-0.19, 0.06, 12.2, 12.3, 12.4], "RPBE": [-0.34, 0.05, 12.3, 12.4, 12.5], "bonds_at_the_saddle": "Al–C 2.68 Å", "log10_prefactor": 12.8}, {"step": "Al(hfac)* + CH3* → Al(hfac)(CH3)*", "rev-vdW-DF2": [-0.93, 5.8, 6.9, 7.6], "r²SCAN+rVV10": [-0.92, 0.46, 7.2, 8.0, 8.6], "optB88-vdW": [-1.05, 0.61, 5.5, 6.6, 7.4], "RPBE": [-0.88, 0.56, 6.1, 7.1, 7.8], "bonds_at_the_saddle": "Al–C 2.51 Å", "log10_prefactor": 12.0}, {"step": "Al(hfac)(CH3)* + CH3* → Al(hfac)(CH3)2*", "rev-vdW-DF2": [0.25, 0.74, 3.1, 4.6, 5.6], "r²SCAN+rVV10": [0.23, 0.53, 5.4, 6.4, 7.2], "optB88-vdW": [0.3, 0.86, 1.9, 3.6, 4.7], "RPBE": [0.34, 1.0, 0.4, 2.3, 3.7], "bonds_at_the_saddle": "Al–C 2.74 Å", "log10_prefactor": 11.1}, {"step": "Al(hfac)(CH3)2* → Al(hfac)(CH3)2(g)", "rev-vdW-DF2": [2.5, 2.5, -6.1, -1.5, 1.7], "r²SCAN+rVV10": [2.61, 2.61, -7.3, -2.5, 0.8], "optB88-vdW": [2.75, 2.75, -8.8, -3.8, -0.2], "RPBE": [0.61, 0.61, 13.0, 13.1, 13.1], "log10_prefactor": 20.4}, {"step": "CH3* → CH2* + H*", "times": "21/8", "rev-vdW-DF2": [-0.02, 1.47, -2.2, 0.3, 2.0], "r²SCAN+rVV10": [-0.15, 1.42, -1.6, 0.7, 2.4], "optB88-vdW": [-0.06, 1.52, -2.7, -0.1, 1.7], "RPBE": [0.11, 1.64, -4.0, -1.2, 0.8], "bonds_at_the_saddle": "C–H 1.74 Å", "log10_prefactor": 13.2}, {"step": "CH2* → CH* + H*", "times": "21/8", "rev-vdW-DF2": [0.39, 1.38, 0.3, 2.6, 4.2], "r²SCAN+rVV10": [0.57, 1.6, -2.0, 0.7, 2.6], "optB88-vdW": [0.3, 1.38, 0.3, 2.6, 4.2], "RPBE": [0.38, 1.42, -0.2, 2.2, 3.9], "bonds_at_the_saddle": "C–H 1.60 Å", "log10_prefactor": 14.7}, {"step": "Al(CH3)* + H* → Al* + CH4*", "times": "35/8", "rev-vdW-DF2": [-0.4, 1.43, -3.0, -0.4, 1.5], "r²SCAN+rVV10": [-0.33, 1.56, -4.5, -1.6, 0.5], "optB88-vdW": [-0.36, 1.45, -3.3, -0.6, 1.3], "RPBE": [-0.51, 1.43, -3.1, -0.4, 1.4], "bonds_at_the_saddle": "Al–C 2.23 Å, C–H 1.48 Å", "log10_prefactor": 12.2}, {"step": "Al* + CH3* → Al(CH3)*", "times": "11/8", "rev-vdW-DF2": [0.18, 0.5, 7.0, 7.9, 8.6], "r²SCAN+rVV10": [0.04, 0.48, 7.3, 8.1, 8.7], "optB88-vdW": [0.23, 0.55, 6.5, 7.5, 8.2], "RPBE": [0.16, 0.61, 5.9, 7.0, 7.7], "bonds_at_the_saddle": "Al–C 2.38 Å", "log10_prefactor": 12.3}, {"step": "CH4* → CH4(g)", "times": "35/8", "rev-vdW-DF2": [0.12, 0.12, 11.3, 11.4, 11.4], "r²SCAN+rVV10": [0.12, 0.12, 11.3, 11.4, 11.4], "optB88-vdW": [0.15, 0.15, 11.0, 11.1, 11.1], "RPBE": [-0.05, 0.0, 13.0, 12.8, 12.6], "log10_prefactor": 12.4}, {"step": "Al* → Al(s)", "reaction_energy_eV": {"rev-vdW-DF2": -0.06, "r²SCAN+rVV10": -0.16, "optB88-vdW": 0.0, "RPBE": -0.04}}, {"step": "CH3CCH* → CH3CCH(g)", "times": "7/8", "rev-vdW-DF2": [2.21, 2.21, -5.9, -1.9, 0.8], "r²SCAN+rVV10": [2.45, 2.45, -8.5, -4.1, -1.0], "optB88-vdW": [2.25, 2.25, -6.3, -2.3, 0.6], "RPBE": [1.58, 1.58, 0.8, 3.6, 5.5], "log10_prefactor": 17.5}, {"step": "CHCC* → CCC* + H*", "times": "7/8", "rev-vdW-DF2": [0.94, 1.96, -5.8, -2.4, -0.1], "r²SCAN+rVV10": [1.07, 2.03, -6.6, -3.1, -0.6], "optB88-vdW": [0.85, 2.05, -6.7, -3.2, -0.7], "RPBE": [0.96, 2.07, -6.9, -3.4, -0.8], "bonds_at_the_saddle": "C–H 1.67 Å", "log10_prefactor": 14.8}, {"step": "CCC* → C2* + C*", "times": "7/8", "rev-vdW-DF2": [0.06, 1.35, -0.6, 1.8, 3.5], "r²SCAN+rVV10": [0.17, 1.43, -1.4, 1.2, 3.0], "optB88-vdW": [0.09, 1.43, -1.4, 1.2, 3.0], "RPBE": [0.15, 1.42, -1.3, 1.3, 3.0], "bonds_at_the_saddle": "C–C 1.97 Å", "log10_prefactor": 13.7}, {"step": "CH* + C* → CHC*", "times": "7/8", "rev-vdW-DF2": [0.58, 1.51, -2.7, 0.1, 2.0], "r²SCAN+rVV10": [0.64, 1.53, -3.0, -0.2, 1.8], "optB88-vdW": [0.64, 1.6, -3.7, -0.7, 1.3], "RPBE": [0.66, 1.59, -3.6, -0.7, 1.4], "bonds_at_the_saddle": "C–C 2.09 Å", "log10_prefactor": 13.3}, {"step": "CHC* → C2* + H*", "times": "7/8", "rev-vdW-DF2": [0.29, 0.87, 5.2, 6.6, 7.7], "r²SCAN+rVV10": [0.36, 0.84, 5.5, 6.9, 7.9], "optB88-vdW": [0.25, 0.78, 6.1, 7.4, 8.3], "RPBE": [0.44, 0.94, 4.5, 6.0, 7.1], "bonds_at_the_saddle": "C–H 1.76 Å", "log10_prefactor": 14.3}, {"step": "C2* + CH* → CHCC*", "times": "7/4", "rev-vdW-DF2": [0.11, 1.4, -1.7, 0.9, 2.8], "r²SCAN+rVV10": [0.08, 1.34, -1.1, 1.4, 3.2], "optB88-vdW": [0.11, 1.47, -2.4, 0.3, 2.2], "RPBE": [-0.03, 1.47, -2.4, 0.3, 2.2], "bonds_at_the_saddle": "C–C 2.05 Å", "log10_prefactor": 13.2}, {"step": "CHCC* + H* → CH2CC*", "times": "7/8", "rev-vdW-DF2": [-0.61, 0.93, 3.8, 5.5, 6.6], "r²SCAN+rVV10": [-0.6, 0.99, 3.2, 5.0, 6.2], "optB88-vdW": [-0.54, 1.08, 2.2, 4.2, 5.5], "RPBE": [-0.56, 0.95, 3.6, 5.3, 6.5], "bonds_at_the_saddle": "C–H 1.60 Å", "log10_prefactor": 13.7}, {"step": "CH2CC* + H* → CH3CC*", "times": "7/8", "rev-vdW-DF2": [-0.04, 1.12, 2.3, 4.4, 5.8], "r²SCAN+rVV10": [-0.1, 1.1, 2.5, 4.5, 6.0], "optB88-vdW": [0.08, 1.25, 0.9, 3.2, 4.8], "RPBE": [-0.15, 0.98, 3.9, 5.6, 6.9], "bonds_at_the_saddle": "C–H 1.60 Å", "log10_prefactor": 14.2}, {"step": "CH3CC* + H* → CH3CCH*", "times": "7/8", "rev-vdW-DF2": [-0.93, 0.63, 7.0, 8.2, 9.0], "r²SCAN+rVV10": [-1.17, 0.56, 7.8, 8.8, 9.5], "optB88-vdW": [-0.83, 0.7, 6.3, 7.5, 8.4], "RPBE": [-0.95, 0.68, 6.6, 7.8, 8.6], "bonds_at_the_saddle": "C–H 1.87 Å", "log10_prefactor": 13.7}]}]}, "competing_reactions": {"fastest_steps_of_each_reactant_and_ligand": {"Cu(hfac)(vtms)*": [{"step": "Cu(hfac)(vtms)* → Cu(vtms)* + hfac*, with no saddle by assumption", "values": "as above"}, {"step": "Cu(hfac)(vtms)* → Cu(vtms)* + hfac*", "rev-vdW-DF2": [-1.07, 0.12, 11.5, 11.7, 11.9], "r²SCAN+rVV10": [-1.0, 0.23, 10.3, 10.7, 11.1], "optB88-vdW": [-1.06, 0.09, 11.9, 12.0, 12.2], "RPBE": [-1.0, 0.09, 11.9, 12.0, 12.1], "bonds_at_the_saddle": "Cu–O 2.53 Å", "log10_prefactor": 12.8}, {"step": "Cu(hfac)(vtms)* + H* → Cu(vtms)* + Hhfac*", "note": "Its top isn't a converged saddle, but is held where a learned potential's was.", "rev-vdW-DF2": [-0.47, 0.81, 4.8, 6.2, 7.2], "r²SCAN+rVV10": [-0.58, 0.81, 4.8, 6.2, 7.2], "optB88-vdW": [-0.3, 0.98, 3.0, 4.8, 6.0], "RPBE": [-0.43, 0.98, 3.0, 4.8, 6.0], "log10_prefactor": 13.3}, {"step": "Cu(hfac)(vtms)* → Cu(hfac)(vtms)(g)", "rev-vdW-DF2": [3.35, 3.35, -16.0, -9.8, -5.5], "r²SCAN+rVV10": [3.55, 3.55, -18.1, -11.6, -7.0], "optB88-vdW": [3.68, 3.68, -19.5, -12.7, -8.0], "RPBE": [1.24, 1.24, 6.6, 8.8, 10.3], "log10_prefactor": 19.7}], "Al(CH3)3*": [{"step": "Al(CH3)3* → Al(CH3)2* + CH3*", "values": "as above"}, {"step": "Al(CH3)3* → Al(CH3)3(g)", "rev-vdW-DF2": [0.98, 0.98, 7.4, 9.1, 10.2], "r²SCAN+rVV10": [1.14, 1.14, 5.8, 7.7, 9.1], "optB88-vdW": [1.03, 1.03, 6.9, 8.7, 9.9], "RPBE": [0.21, 0.21, 13.0, 13.1, 13.1], "log10_prefactor": 17.7}], "vtms*": [{"step": "vtms* → vtms(g)", "values": "as above"}, {"step": "vtms* → Si(CH3)3* + CH2CH*", "rev-vdW-DF2": [-0.05, 1.16, 0.1, 2.2, 3.7], "r²SCAN+rVV10": [0.11, 1.3, -1.4, 1.0, 2.7], "optB88-vdW": [-0.07, 1.2, -0.3, 1.9, 3.4], "RPBE": [-0.09, 1.34, -1.7, 0.7, 2.4], "bonds_at_the_saddle": "C–Si 2.60 Å", "log10_prefactor": 12.5}, {"step": "vtms* → Si(CH3)2(CHCH2)* + CH3*", "rev-vdW-DF2": [0.14, 1.68, -4.9, -1.9, 0.3], "r²SCAN+rVV10": [0.3, 1.94, -7.7, -4.2, -1.7], "optB88-vdW": [0.1, 1.69, -5.1, -2.0, 0.2], "RPBE": [0.2, 1.74, -5.6, -2.4, -0.2], "bonds_at_the_saddle": "Si–C 2.76 Å", "log10_prefactor": 12.9}], "hfac*": [{"step": "hfac* → CF3CCHC(CF3)O* + O*", "rev-vdW-DF2": [-1.23, 0.22, 10.9, 11.3, 11.6], "r²SCAN+rVV10": [-1.44, 0.23, 10.7, 11.1, 11.5], "optB88-vdW": [-1.3, 0.18, 11.3, 11.6, 11.9], "RPBE": [-1.35, 0.21, 11.0, 11.4, 11.6], "bonds_at_the_saddle": "C–O 1.89 Å", "log10_prefactor": 13.2}, {"step": "hfac* → CF2C(O)CHC(CF3)O* + F*", "rev-vdW-DF2": [-1.74, 0.4, 9.0, 9.8, 10.4], "r²SCAN+rVV10": [-1.78, 0.28, 10.4, 10.9, 11.3], "optB88-vdW": [-1.8, 0.46, 8.4, 9.3, 10.0], "RPBE": [-1.77, 0.38, 9.3, 10.0, 10.6], "bonds_at_the_saddle": "C–F 1.66 Å", "log10_prefactor": 13.3}, {"step": "hfac* → CF3C(O)CC(CF3)O* + H*", "rev-vdW-DF2": [0.95, 2.13, -8.1, -4.3, -1.7], "r²SCAN+rVV10": [0.96, 2.1, -7.8, -4.1, -1.5], "optB88-vdW": [0.93, 2.2, -8.9, -5.0, -2.3], "RPBE": [0.8, 2.04, -7.2, -3.6, -1.1], "bonds_at_the_saddle": "C–H 1.75 Å", "log10_prefactor": 14.4}], "CH3*": [{"step": "CH3* → CH2* + H*", "values": "as above"}, {"step": "CH3* → CH3(g)", "rev-vdW-DF2": [2.27, 2.27, -7.6, -3.6, -0.8], "r²SCAN+rVV10": [2.11, 2.11, -5.8, -2.1, 0.4], "optB88-vdW": [2.3, 2.3, -7.8, -3.8, -1.0], "RPBE": [1.95, 1.95, -4.1, -0.8, 1.6], "log10_prefactor": 16.4}]}, "the_precursor_alone": {"about": "One dose and purge of the precursor on the clean face at 400 °C, in rev-vdW-DF2's simulation.", "gases_given_off_less_taken_up_per_nm2": {"Cu(hfac)(vtms)(g)": -1.3, "vtms(g)": 1.3, "H2(g)": 0.068, "C2H2(g)": 0.0089}, "left_on_each_nm2": {"F*": 7.2, "Al*": 3.2, "O*": 2.4, "CCCHCC*": 1.0, "CCCCC*": 0.16, "Al(hfac)*": 0.077}, "one_of_its_routes": "CuAl2(s) + Cu(hfac)(vtms)(g) → 2 CuAl(s) + vtms(g) + CCCHCC* + 6 F* + 2 O*", "steps": [{"step": "Cu(hfac)(vtms)(g) → Cu(hfac)(vtms)*", "values": "as above"}, {"step": "Cu(hfac)(vtms)* → Cu(vtms)* + hfac*, with no saddle by assumption", "values": "as above"}, {"step": "hfac* → CF3CCHC(CF3)O* + O*", "values": "as above"}, {"step": "CF3CCHC(CF3)O* → CF3CCHC(CF2)O* + F*", "rev-vdW-DF2": [-1.98, 0.35, 9.9, 10.5, 10.9], "r²SCAN+rVV10": [-1.88, 0.46, 8.7, 9.5, 10.1], "optB88-vdW": [-2.04, 0.4, 9.4, 10.1, 10.6], "RPBE": [-1.84, 0.37, 9.7, 10.3, 10.8], "bonds_at_the_saddle": "C–F 1.59 Å", "log10_prefactor": 13.6}, {"step": "CF3CCHC(CF2)O* → CF2CCHC(CF2)O* + F*", "rev-vdW-DF2": [-1.28, 0.3, 9.0, 9.6, 10.0], "r²SCAN+rVV10": [-1.03, 0.32, 8.8, 9.4, 9.9], "optB88-vdW": [-1.44, 0.28, 9.3, 9.8, 10.2], "RPBE": [-1.37, 0.33, 8.8, 9.4, 9.8], "bonds_at_the_saddle": "C–F 1.58 Å", "log10_prefactor": 12.3}, {"step": "CF2CCHC(CF2)O* → CFCCHC(CF2)O* + F*", "rev-vdW-DF2": [-1.93, 0.13, 11.1, 11.4, 11.5], "r²SCAN+rVV10": [-2.09, 0.16, 10.9, 11.1, 11.3], "optB88-vdW": [-2.04, 0.12, 11.2, 11.4, 11.6], "RPBE": [-1.94, 0.17, 10.7, 11.0, 11.3], "bonds_at_the_saddle": "C–F 1.56 Å", "log10_prefactor": 12.5}, {"step": "Cu(vtms)* → Cu* + vtms*", "values": "as above"}, {"step": "CFCCHC(CF2)O* → CF2CCHCCF* + O*", "rev-vdW-DF2": [-1.12, 1.16, 2.0, 4.1, 5.6], "r²SCAN+rVV10": [-1.19, 1.08, 2.9, 4.8, 6.2], "optB88-vdW": [-1.22, 1.09, 2.9, 4.8, 6.2], "RPBE": [-1.14, 1.11, 2.6, 4.6, 6.0], "bonds_at_the_saddle": "O–C 1.96 Å", "log10_prefactor": 14.4}, {"step": "vtms* → vtms(g)", "values": "as above"}, {"step": "CF2CCHCCF* → CCCHCCF2* + F*", "rev-vdW-DF2": [-1.98, 0.06, 11.7, 11.8, 11.9], "r²SCAN+rVV10": [-2.16, 0.0, 12.8, 12.7, 12.6], "optB88-vdW": [-2.02, 0.09, 11.4, 11.6, 11.7], "RPBE": [-1.79, 0.21, 10.1, 10.5, 10.7], "bonds_at_the_saddle": "F–C 1.41 Å", "log10_prefactor": 12.4}, {"step": "CCCHCCF2* → CCCHCCF* + F*", "rev-vdW-DF2": [-1.9, 0.27, 10.0, 10.5, 10.8], "r²SCAN+rVV10": [-1.97, 0.33, 9.4, 10.0, 10.4], "optB88-vdW": [-2.08, 0.25, 10.3, 10.7, 11.0], "RPBE": [-2.2, 0.32, 9.6, 10.1, 10.5], "bonds_at_the_saddle": "C–F 1.62 Å", "log10_prefactor": 12.9}, {"step": "CCCHCCF* → CCCHCC* + F*", "rev-vdW-DF2": [-1.38, 0.4, 9.0, 9.6, 10.1], "r²SCAN+rVV10": [-1.46, 0.5, 8.0, 8.8, 9.4], "optB88-vdW": [-1.45, 0.41, 8.8, 9.6, 10.1], "RPBE": [-1.42, 0.46, 8.3, 9.1, 9.7], "bonds_at_the_saddle": "C–F 1.57 Å", "log10_prefactor": 13.2}, {"step": "Cu* → Cu(s)", "values": "as above"}, {"step": "CuAl2(s) → CuAl(s) + Al*", "reaction_energy_eV": {"rev-vdW-DF2": 0.12, "r²SCAN+rVV10": 0.16, "optB88-vdW": 0.06, "RPBE": 0.08}}, {"step": "Cu(s) + Al* → CuAl(s)", "reaction_energy_eV": {"rev-vdW-DF2": -0.51, "r²SCAN+rVV10": -0.64, "optB88-vdW": -0.46, "RPBE": -0.46}}]}, "by_thermodynamics": {"about": "Each reactant's most favourable overall reaction by itself or with the film, whatever its rate, among the calculated solids and this network's gases, by rev-vdW-DF2's free energy at 300 °C.", "Cu(hfac)(vtms)": {"reaction": "49/3 CuAl2(s) + Cu(hfac)(vtms)(g) → 2/3 Al2O3(s) + 3 Al4C3(s) + 2 AlF3(s) + 52/3 CuAl(s) + SiC(s) + 13/2 H2(g)", "electronic energy, and free energy at 200, 300 and 400 °C with each gas at 1 bar, in eV": {"rev-vdW-DF2": [-26.06, -28.66, -28.89, -29.12], "r²SCAN+rVV10": [-29.19, -31.79, -32.02, -32.25], "optB88-vdW": [-29.01, -31.61, -31.84, -32.07], "RPBE": [-19.35, -21.95, -22.18, -22.41]}, "agreement": "The functionals agree on the sign at 300 °C, where they differ by up to 9.84 eV, or 34% of its mean size."}, "Al(CH3)3": {"reaction": "3 CuAl2(s) + Al(CH3)3(g) → Al4C3(s) + 3 CuAl(s) + 9/2 H2(g)", "electronic energy, and free energy at 200, 300 and 400 °C with each gas at 1 bar, in eV": {"rev-vdW-DF2": [-0.13, -2.18, -2.44, -2.7], "r²SCAN+rVV10": [-0.29, -2.34, -2.6, -2.87], "optB88-vdW": [-0.52, -2.57, -2.83, -3.1], "RPBE": [1.31, -0.74, -1.0, -1.27]}, "agreement": "The functionals agree on the sign at 300 °C, where they differ by up to 1.83 eV, or 83% of its mean size."}}, "decomposition_in_the_gas": {"method": "Single points in Gaussian bases in our DFT code, on PBE0-D3(BJ) structures, for the single steps that a search with the learned potential OrbMol-v2 found likeliest. Saddles have transition-state theory's rates, and bonds that break without one a ceiling, from rejoining at every collision. The rates are for 10 Pa of the vapour in 100 Pa of N2, and are forward ones alone, so less is lost where the products rejoin. Surfaces, chains and routes of several steps aren't counted, and can be far faster. Against 5 measured rates of silanes' and aluminium alkyls' eliminations at high pressure, the rates were off by a mean factor of 18.1 in ωB97M-V, 19.8 in PBE0-D3(BJ) and 86.0 in r²SCAN-D4. As free-energy barriers, in ωB97M-V, 8 differences between them of over 0.2 eV (0.68 on average) were 29% off, and 100% had the right sign. So ωB97M-V missed our pass mark (tenfold, with differences under 50% off and 85% right in sign). No transition metal's rate was checked, nor the slowing at low pressure. These rates aren't in the simulation.", "Cu(hfac)(vtms)": {"fastest_at_400_°C": "Cu(hfac)(vtms) → Cu(hfac) + vtms", "log10 of a ceiling on the calculated channels' forward rate per second at 200, 300 and 400 °C": {"ωB97M-V": [1.1, 4.4, 6.4], "PBE0-D3(BJ)": [-0.4, 3.1, 5.6], "r²SCAN-D4": [-4.1, 0.1, 3.0], "ωB97M(2)": [-2.0, 1.8, 4.5], "CCSD(T)": [-1.2, 2.4, 5.0]}}, "Al(CH3)3": {"fastest_at_400_°C": "Al(CH3)3 → Al(CH3)2 + CH3", "log10 of a ceiling on the calculated channels' forward rate per second at 200, 300 and 400 °C": {"ωB97M-V": [-21.6, -14.8, -9.9], "PBE0-D3(BJ)": [-18.9, -12.6, -8.1], "r²SCAN-D4": [-17.6, -11.4, -7.1], "ωB97M(2)": [-21.1, -14.3, -9.6], "CCSD(T)": [-20.3, -13.7, -9.0]}}}}, "simulated_growth": {"about": "Simulated every 25 °C. Growth is the metal's atoms a nm² in the last cycle, and counts from 0.15. It's unlimited, as in chemical vapour deposition, if it's over 30 or if a dose of the precursor by itself still deposits over a quarter as much after 200 to 1,900 s of it, on the shared steps, which lack any traps or routes that this cycle's add. That deposit may then still be changing, by tenfold or more. What one reactant deposits otherwise is named at about that share, and etching is a net loss of the metal. Such rates assume an endless supply of gas. Self-limited growth needn't be saturated, since the cycle may clear the residues that stop a reactant by itself. A window is where growth is self-limited, the metal's share of the deposit is within 9 at.% of the film's, the precursor doesn't go on depositing with its residues, and no foreign solid is named. One is named only if it's favoured at the end of every dose (in unlimited growth, of the precursor's), among the elements and the incomplete set of compounds, nearly all binary, that were calculated. The face also has to hold over one atom a nm² of each of its foreign elements, even if only in whole ligands, so a solid may be favoured within a window too. Of several, the one that gains most for each of its atoms is named, though another may be more stable. All four functionals put every checked deposition from a halide, a carbonyl or RuO4 too far uphill, by about half of its enthalpy's mean size, so a lack of growth, or etching, may be false even where they agree.", "doubt": "The precursor's carbon has no sink in the model's main runs, so any that stays shuts the face, and limits the growth by assumption. A lack of deposition by the precursor alone, or a window's upper end, is therefore no sign that it's stable. In the other limit, if its carbon can also become graphite with no barrier, which may be too easy, the precursor alone still stops up to 650 °C in rev-vdW-DF2. Other residues, or fragments that don't reach bare C, can still shut the face, so that is no sign of stability either. Near or below the simulated amounts of F*, DFT's layers rebuild the face or react, so their saturation is unsure, and a real face may go on reacting.", "rev-vdW-DF2": {"outcomes": {"50 to 150 °C": "no growth of CuAl2, with solid Al2O3 favoured", "175 to 300 °C": "no growth of CuAl2, with solid C favoured", "325 to 350 °C": "no growth of CuAl2, with solid C favoured; the co-reactant by itself, from the clean face, goes on depositing its own metal", "375 to 650 °C": "the cycles deposit an excess of the co-reactant's metal, with solid C favoured; the co-reactant by itself, from the clean face, goes on depositing its own metal"}, "°C": [100, 150, 200, 250, 300, 350, 400], "Cu in a cycle": [0, 0, 0, 0, 0, 0, 0], "Al in a cycle": [0, 0, 0, 0, 0.04, 0.39, 3.6], "Cu from the precursor alone, with no sink for its carbon": [0, 0, 0, 0, 0, 0, 0], "Cu from the precursor alone, if its residues can form solids, and its carbon graphite, with no barrier": [0, 0, 0, 0, 0, 0, 0], "atoms from Al(CH3)3 alone, in one dose after a long exposure of the clean face": [0, 0, 0, 0, 0.099, 1.2, 11], "still_changing_in_the_last_cycle": "325 and 525 to 650 °C", "C left in broken ligands by its first dose": [7.3, 7.3, 5.8, 5.8, 6.0, 6.4, 5.9], "at_350_°C_where_the_cycles_give_no_growth": {"left_on_each_nm2": {"Al*": 11, "F*": 7.7, "O*": 2.6, "CCCHCC*": 1.1}, "most_limiting_step": "None was confirmed. Making CH3* → CH3(g) ten times faster both ways raises the growth a few cycles later from 4.4e-06 to 2.6e-05, the most of 20 tried that pile up no residue, but that gain fades. Over the last 20 of 200 more cycles the mean growth is about 0 with that haste, and 2.6e-08 without. No other step was followed so long."}}, "r²SCAN+rVV10": {"outcomes": {"50 to 250 °C": "no growth of CuAl2, with solid Al2O3 favoured", "275 °C": "no growth of CuAl2, with solid Al2O3 favoured; the co-reactant by itself, from the clean face, goes on depositing its own metal", "300 °C": "no growth of CuAl2, with solid C favoured; the co-reactant by itself, from the clean face, goes on depositing its own metal", "325 to 400 °C": "the cycles deposit an excess of the co-reactant's metal, with solid C favoured; the co-reactant by itself, from the clean face, goes on depositing its own metal", "425 to 575 °C": "the cycles deposit an excess of the co-reactant's metal, with solid C favoured", "600 to 650 °C": "the cycles deposit an excess of the co-reactant's metal, with solid C favoured; the co-reactant by itself, from the clean face, goes on depositing its own metal"}, "°C": [100, 150, 200, 250, 300, 350, 400], "Cu in a cycle": [0, 0, 0, 0, 0, 0, 0], "Al in a cycle": [0, 0, 0, 0.033, 0.74, 8.7, 60], "Cu from the precursor alone, with no sink for its carbon": [0, 0, 0, 0, 0, 0, 0], "Cu from the precursor alone, if its residues can form solids, and its carbon graphite, with no barrier": [0, 0, 0, 0, 0, 0, 0], "atoms from Al(CH3)3 alone, in one dose after a long exposure of the clean face": [0, 0.0055, 0, 0.042, 0.78, 8.7, 1.1], "still_changing_in_the_last_cycle": "250, 400 to 450 and 550 to 650 °C", "C left in broken ligands by its first dose": [7.5, 5.8, 5.8, 5.9, 6.2, 6.1, 6.0], "at_300_°C_where_the_cycles_give_no_growth": {"left_on_each_nm2": {"F*": 7.8, "Al*": 7.3, "O*": 2.7, "CCCHCC*": 1.2}}}, "optB88-vdW": {"outcomes": {"50 to 200 °C": "no growth of CuAl2, with solid Al2O3 favoured", "225 to 300 °C": "no growth of CuAl2, with solid C favoured", "325 to 375 °C": "no growth of CuAl2, with solid C favoured; the co-reactant by itself, from the clean face, goes on depositing its own metal", "400 to 650 °C": "the cycles deposit an excess of the co-reactant's metal, with solid C favoured; the co-reactant by itself, from the clean face, goes on depositing its own metal"}, "°C": [100, 150, 200, 250, 300, 350, 400], "Cu in a cycle": [0, 0, 0, 0, 0, 0, 0], "Al in a cycle": [0, 0, 0, 0, 0.02, 0.28, 2.8], "Cu from the precursor alone, with no sink for its carbon": [0, 0, 0, 0, 0, 0, 0], "Cu from the precursor alone, if its residues can form solids, and its carbon graphite, with no barrier": [0, 0, 0, 0, 0, 0, 0], "atoms from Al(CH3)3 alone, in one dose after a long exposure of the clean face": [0, 0, 0, 0, 0.046, 0.65, 6.0], "still_changing_in_the_last_cycle": "300 to 325 and 550 to 650 °C", "C left in broken ligands by its first dose": [7.3, 5.8, 5.8, 5.9, 6.3, 6.1, 5.9], "at_375_°C_where_the_cycles_give_no_growth": {"left_on_each_nm2": {"Al*": 12, "F*": 7.2, "O*": 2.4, "CCCCC*": 1.1}, "most_limiting_step": "None was confirmed. Making CH3* → CH3(g) ten times faster both ways raises the growth a few cycles later from 3.2e-07 to 1.3e-06, the most of 27 tried that pile up no residue, but that gain fades. Over the last 20 of 200 more cycles the mean growth is 4.1e-08 with that haste, and 4.1e-08 without. No other step was followed so long."}}, "RPBE": {"outcomes": {"50 to 200 °C": "no growth of CuAl2, with solid Al2O3 favoured", "225 to 275 °C": "no growth of CuAl2, with solid C favoured", "300 to 325 °C": "no growth of CuAl2, with solid C favoured; the co-reactant by itself, from the clean face, goes on depositing its own metal", "350 to 650 °C": "the cycles deposit an excess of the co-reactant's metal, with solid C favoured; the co-reactant by itself, from the clean face, goes on depositing its own metal"}, "°C": [100, 150, 200, 250, 300, 350, 400], "Cu in a cycle": [0, 0, 0, 0, 0, 0, 0], "Al in a cycle": [0, 0, 0, 0.018, 0.22, 1.6, 2.2], "Cu from the precursor alone, with no sink for its carbon": [0, 0, 0, 0, 0, 0, 0], "Cu from the precursor alone, if its residues can form solids, and its carbon graphite, with no barrier": [0, 0, 0, 0, 0, 0, 0], "atoms from Al(CH3)3 alone, in one dose after a long exposure of the clean face": [0, 0, 0, 0, 0.26, 1.6, 2.2], "still_changing_in_the_last_cycle": "275 to 325 °C", "C left in broken ligands by its first dose": [7.0, 5.7, 5.7, 5.5, 5.5, 5.5, 5.4], "at_325_°C_where_the_cycles_give_no_growth": {"left_on_each_nm2": {"Al*": 10, "F*": 6.5, "O*": 2.2, "CCCCC*": 0.7}, "most_limiting_step": "None was confirmed. Making Al(CH3)3* → Al(CH3)2* + CH3* ten times faster both ways raises the growth a few cycles later from 5.7e-05 to 0.00014, the most of 19 tried that pile up no residue, but that gain fades. Over the last 20 of 200 more cycles the mean growth is 4.8e-08 with that haste, and 5.8e-08 without. No other step was followed so long."}}, "rev-vdW-DF2, if every adsorbate crowds every other": {"50 to 75 °C": "no growth of CuAl2, with solid Al2O3 favoured", "100 to 300 °C": "no growth of CuAl2, with solid C favoured", "325 to 650 °C": "no growth of CuAl2, with solid C favoured; the co-reactant by itself, from the clean face, goes on depositing its own metal"}}, "one_simulated_cycle": {"about": "Cycle 100 of rev-vdW-DF2's simulation at 400 °C, on each nm². Only the largest amounts are given.", "doses": [{"dose": "Cu(hfac)(vtms)", "gases_given_off_less_taken_up": {}, "left_after_its_purge": {"Al*": 11, "F*": 7.0, "O*": 2.4, "CCCCC*": 1.2}, "change_in_solids": {}}, {"dose": "Al(CH3)3", "gases_given_off_less_taken_up": {"CH3(g)": 11, "Al(CH3)3(g)": -3.6}, "left_after_its_purge": {"Al*": 11, "F*": 7.0, "O*": 2.4, "CCCCC*": 1.2}, "change_in_solids": {"Al(s)": 3.6}}]}, "simulated_window_up_to_400_°C": {"rev-vdW-DF2": "none", "r²SCAN+rVV10": "none", "optB88-vdW": "none", "RPBE": "none", "agreement": "No functional has one.", "rev-vdW-DF2, if every adsorbate crowds every other": "none"}}